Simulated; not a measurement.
{"formula": "PrOBr", "space_group": "P4/nmm", "property": "point defect", "of": {"defect": "Mg on Pr's site"}, "method": {"name": "r²SCAN+rVV10 supercell at one k-point, searched from several starting structures in PBEsol, corrected for its size, and set against HSE06's band edges", "program": "VASP 6.6.1, with our DFT code for the band edges and the permittivity, and pydefect 0.10.1 for the correction", "known_error": "Twenty-four acceptors' levels were 0.26 eV from measured ones on average, and mostly too deep, and localised holes were up to 0.8 eV too deep; formation energies were 0.5 eV off for Schottky and Frenkel pairs, nearly all in halides, and a like calculation of neutral oxygen vacancies was 0.8 eV off."}, "notes": ["Charges from +3 to −1 were calculated, in a supercell of 48 atoms whose images lie 11.0 Å apart. There, at one mean-value k-point, away from Γ, VASP relaxed 14 defect structures with PBEsol, and then, with r²SCAN+rVV10, the best at each charge that the defect held. A relaxation stops, often at its first step in the second functional, once it is predicted to gain under 4 meV more in the first or 8 meV in the second, and that gain is counted. One that runs out of steps may have up to 50 meV left. The size correction (after Kumagai and Oba) uses a static permittivity of 10.6 to 13.8 by axis.", "The competing phases have Pr only as trivalent, so a real phase with another valence could raise the defect's least cost.", "A real Pr ion may take a hole itself, and turn tetravalent, so a state or level that has holes on other atoms may not be real.", "The remaining notes are on the crystal's structure and ground state.", "Pr is calculated as trivalent, with its 4f electrons held in the core, so their moment and levels are left out. Its PAW file is pslibrary's, regenerated with an added f projector that was set by agreement with VASP.", "Pr's filled 4f level can really lie above the anions' bands, and narrow the gap greatly.", "The gap in r²SCAN+rVV10 is usually too narrow, unless a real 4f level lies inside it."], "caution": "Some of these results are doubtful; see the notes after them.", "structure": {"origin_choice": 2, "cell": {"a": 4.107, "c": 7.364}, "sites": [["Pr", "2c", 0.25, 0.25, 0.1613], ["O", "2a", 0.75, 0.25, 0], ["Br", "2c", 0.25, 0.25, 0.636]], "relaxed_in": "r²SCAN+rVV10", "starting_structure": "a measured one from the Crystallography Open Database"}, "values": {"host_band_gap_eV": 5.53, "stable_charges": [1, 0, -1], "transition_levels": [{"charges": "+1/0", "above_valence_band_eV": null, "below_conduction_band_eV": null}, {"charges": "0/-1", "above_valence_band_eV": 0.71, "below_conduction_band_eV": 4.81, "kind": "hole localised at the defect"}], "formation_energy_with_fermi_level_at_valence_band_top_eV": {"+1": 2.84, "0": 3.01, "-1": 3.72}, "formation_energy_with_fermi_level_in_mid_gap_eV": 0.96, "growth_for_these_energies": {"favours_the_defect": "most", "chemical_potentials_from_elements_at_0_K_eV": {"Mg": -3.1, "Pr": -5.52}, "in_equilibrium_with": ["Br₂ gas at 1000 K and 1 bar", "solid MgO from the Materials Project"]}, "unpaired_electrons_outside_4f_shells": {"+1": 0, "0": 1, "-1": 0}, "capture_of_a_carrier": {"charge_before": 0, "captures": "electron", "zero_phonon_line_eV": 4.81, "relaxation_energy_eV": 1.23, "mean_phonon_energy_meV": 34, "huang_rhys_factor": 35.9, "classical_barrier_to_nonradiative_capture_eV": 2.62, "emission_peak_if_radiative_eV": 3.59, "emission_width_at_300_K_eV": 0.63}}, "ground_state": {"method": "r²SCAN+rVV10", "program": "our DFT code", "energy_above_hull_meV_per_atom": 0, "magnetic_order_without_4f_moments": "none"}, "notes_on_the_results": {"notes": ["Aligned by the mean electrostatic potential, HSE06's valence-band top lies 0.55 eV below r²SCAN+rVV10's, and its conduction-band bottom 0.22 eV above r²SCAN+rVV10's, whose gap is 4.76 eV with the supercell's settings. The 4f electrons of Pr are held in the core, so any band edge, level or trapping that they would bring is left out. Unless it is said below, a deep level stays put while those edges move, so its depth changes by that edge's shift.", "The level (+1/0) isn't settled, since if the localised hole comes out too deep, it comes out too near the valence band. The crossing (+1/−1) doesn't depend on that, and lies 0.44 eV above the valence-band top. At the level (0/−1) the hole is localised on and around one O (one with 1 Mg and 3 Pr neighbours). Its energy is taken from the orbital that it empties, in the distorted cell with that orbital filled, since r²SCAN would spread it out, and moves with the valence-band top from r²SCAN to HSE06.", "At a charge of −1, it has 4 O at 2.06 Å, where Pr had 4 O at 2.37 Å and 4 Br at 3.27 Å (of which 4 Br are now 3.71 Å away), and lies 0.8 Å off the site. At a charge of +1, it has 4 O at 1.99 to 2.09 Å and 3 Br at 2.98 to 3.39 Å, where Pr had 4 O at 2.37 Å and 4 Br at 3.27 Å (of which 1 Br is now 3.99 Å away), and lies 0.6 Å off the site, and 2 O atoms have moved 0.7 Å towards the defect's site, and two O have formed a bond of 1.54 Å. At a charge of 0 the defect has the localised hole. 45% of its orbital is on one O, with 39% on one Br nearby. The O's bond to Mg, of 2.06 Å, lengthens by 0.02 Å, and its 3 bonds to Pr, of 2.36 Å, lengthen by between 0.06 and 0.18 Å. The O moves 0.18 Å relative to those neighbours. Of the atoms that hold it, one Br and one O close from 3.43 to 2.74 Å.", "At a charge of 0 the defect can capture an electron from the conduction-band bottom, which frees 4.81 eV. The atoms then move, by 6.4 amu^½ Å in mass-weighted distance, and give 1.23 eV to phonons, so the emission peaks at 3.59 eV. Of that relaxation, 0.28 eV is the correction for the cell's size, mostly for the ions' polarisation beyond it. The motion and its forces are only those within the cell. By the forces that set off that motion, the phonons' mean energy is 34 meV, and so the Huang–Rhys factor is 36. That makes the band 0.48 eV wide at half its height in the cold, and 0.63 eV at 300 K. The two states' parabolas cross 2.6 eV up, which is the classical barrier to capture without light. Any error in HSE06's gap passes into these energies. Stiff modes rule the phonons' mean energy, so the Huang–Rhys factor is a lower bound. In our tests in GaN, this method's emission peaks were 0.15 to 0.9 eV too low.", "By this method a hole also traps itself in the perfect crystal, by 0.19 eV, so no more than the rest of its depth binds it to the defect.", "These numbers aren't settled, and are only for information. Counted from the valence-band top, the runs put the level (+1/0) at 0.17 eV.", "Br₂ and O₂ are taken as no richer than at 1000 K and 1 bar, and all else is at 0 K. With the Fermi level less than 1.81 eV below the conduction-band bottom its energy is below zero, so it would form until it had pushed the Fermi level back.", "The charge 0 is stable by only 0.27 eV, which is within this method's error, so it may not be stable at all. This Mg has no valence electron left to give once the defect's charge is −1, so at +1 the further holes are on the host's atoms. Only the nearest neighbours are listed, so longer bonds may be left out. HSE06 often makes so wide a gap too narrow, by a few tenths of an eV or, in the widest, by over 2 eV, so levels may lie further from one edge or both than is given, and one just inside the true gap may be missed. The edges' error also passes into the formation energies of charged states, and of those with a shallow or localised carrier."]}, "run_times": {"this_property": ["Our DFT code, r²SCAN single point, 2 runs (6 atoms): 6 s (64 k-points) and 9 s (294 k-points) on 4 vCPUs (AMD EPYC).", "Our DFT code, r²SCAN single point with band energies, 3 runs (6 atoms): from 5 s (144 k-points, bands at 4 k-points) to 8 s (64 k-points, bands at 66 k-points) on 4 vCPUs (AMD EPYC), summing to 20 s.", "Our DFT code, HSE06 single point with band energies (6 atoms, 75 k-points, bands at 3 k-points): 34 s on 16 vCPUs (AMD EPYC).", "Our DFT code, r²SCAN DFPT Γ-point phonons, permittivity and Born charges with their ground state (6 atoms, 64 k-points, 64-point k-mesh for the field's response in a reduced basis, 288-point k-mesh for the sum of the electric susceptibility): 91 s on 4 vCPUs (AMD EPYC).", "pydefect, finite-size charge corrections, 23 runs: 2 to 4 s each on 4 vCPUs (AMD EPYC), summing to 61 s.", "Its runs, timed or not, include those on the perfect crystal, and any on an element, but not those behind its hull of competing phases."]}}